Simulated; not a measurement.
{"formula": "Ca2MgAg4Al3", "space_group": "P-4m2", "property": "plasma frequency and Fermi velocity", "method": {"name": "r²SCAN", "program": "The DFT code and BoltzTraP2 26.3.1", "known_error": "In our tests on 28 metals, its plasma frequencies missed the measured ones by 13% in the median and were mostly too high, most of all in the magnets Fe and FeSn, at 1.7 and 2.6 times the measured."}, "notes": ["BoltzTraP2 interpolated the bands from 1560 irreducible k-points. The sums over the Fermi surface are at 300 K, without spin–orbit coupling. The plasma frequency is Drude's, unscreened. All electrons are taken to have one mean free path λ, which isn't calculated. Correlations that make electrons heavier are left out."], "values": {"plasma_frequency_eV": 5.66, "rms_fermi_velocity_1e5_m_per_s": 7.54, "resistivity_times_mean_free_path_1e-16_ohm_m2": 12.1, "lowest_plasma_frequency_eV": 4.98, "highest_plasma_frequency_eV": 5.96, "resistivity_times_mean_free_path_along_best_axis_1e-16_ohm_m2": 10.6, "resistivity_times_mean_free_path_along_worst_axis_1e-16_ohm_m2": 16.6}, "structure": {"cell": {"a": 4.41, "c": 10.982}, "sites": [["Ca", "2g", 0, 0.5, 0.2604], ["Mg", "1a", 0, 0, 0], ["Ag", "1c", 0.5, 0.5, 0.5], ["Ag", "1d", 0, 0, 0.5], ["Ag", "2g", 0, 0.5, 0.8577], ["Al", "1b", 0.5, 0.5, 0], ["Al", "2g", 0, 0.5, 0.6262]], "relaxed_in": "r²SCAN", "starting_structure": "a calculated one from the Alexandria database"}, "ground_state": {"method": "r²SCAN", "program": "dft", "energy_above_hull_meV_per_atom": 63, "magnetic_order": "none"}, "notes_on_the_results": {"notes": ["The plasma frequency is 5.96 eV in the ab plane and 4.98 along c, with a root mean square of 5.66. On their own k-mesh, these sums have 0.46 states per eV and atom at the Fermi level.", "The resistivity times λ is 10.6 × 10⁻¹⁶ Ω m² in the ab plane and 16.6 along c, with a harmonic mean of 12.1."]}, "run_times": {"this_property": ["r²SCAN single point with band energies (10 atoms, 200 k-points, bands at 50 k-points): 26 s on 4 vCPUs (AMD EPYC).", "r²SCAN single point with band energies, 9 runs (10 atoms, 200 k-points): from 20 s (bands at 252 k-points) to 30 s (bands at 780 k-points) on 16 vCPUs, summing to 3.9 min.", "BoltzTraP2, band interpolation and Boltzmann transport, 5 runs (10 atoms): from 7 s (9 bands, 50 irreducible k-points) to 25 s (10 bands, 1,560 irreducible k-points) on 4 vCPUs (AMD EPYC), summing to 63 s.", "Together these used 68 vCPU-minutes."]}}